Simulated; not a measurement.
{"formula": "Sc12RuIn3", "space_group": "P4/mmm", "property": "magnetic ground state among collinear orders", "method": {"name": "r²SCAN", "program": "dft", "known_error": "On metals with no moment on V to Ni or in an f shell in our tests, it told rightly whether a magnet has a net moment or is an antiferromagnet in 4 of 7, gave moments to 7 of 18 that have no magnetic order, and made weak magnets' moments several times too large. Its competing phases and elements may have used any of our builds. Put on one zero, their energies agreed within 0.13 meV per atom in nine of ten, but about one magnetic run in fifty ended in another state."}, "notes": ["The moments are spins alone, and a site's is that within a sphere whose radius is about 0.4 of its atom's shortest bond.", "A label such as Sc1 counts that element's sites, in the structure's order.", "The polarisation is averaged over about 0.1 eV.", "r²SCAN can give a metal moments that are too large, or that the real one lacks, and can choose the wrong order."], "caution": "Some of these results are doubtful; see the notes after them.", "values": {"magnetic_order": "ferromagnetic", "kind_of_order_is_decided_in_this_method": false, "net_moment_μB_per_formula_unit": 5.47, "magnetisation_T": 0.18, "site_moments_μB": {"Sc1": 0.21, "Sc2": 0.48, "Sc3": 0.41, "Sc4": 0.18, "Sc5": 0.46, "Ru": -0.17, "In1": -0.07, "In2": -0.05}, "spin_polarisation_at_fermi_level_percent": 55, "list_of_orders": [{"order": "parallel spins", "energy_meV_per_magnetic_atom": 0}, {"order": "spins opposed in all of the Sc1–Sc3 pairs at 4.13 Å and none of the Sc2–Sc3 pairs at 4.49 Å (0.4 μB on only 2/3 of the Sc and 0.1 μB on Ru)", "energy_meV_per_magnetic_atom": 0.6}, {"order": "parallel spins (0.4 μB on only 7/12 of the Sc and no moment on Ru)", "energy_meV_per_magnetic_atom": 1.9}]}, "structure": {"cell": {"a": 4.557, "c": 17.225}, "sites": [["Sc", "1a", 0, 0, 0], ["Sc", "1b", 0, 0, 0.5], ["Sc", "2g", 0, 0, 0.2396], ["Sc", "4i", 0, 0.5, 0.1056], ["Sc", "4i", 0, 0.5, 0.3694], ["Ru", "1c", 0.5, 0.5, 0], ["In", "1d", 0.5, 0.5, 0.5], ["In", "2h", 0.5, 0.5, 0.2403]], "relaxed_in": "r²SCAN", "starting_structure": "a calculated one from the Alexandria database"}, "ground_state": {"method": "r²SCAN", "program": "dft", "energy_above_hull_meV_per_atom": 80}, "notes_on_the_results": {"notes": ["By their coarse meshes of k-points, the list's energies can be several meV off.", "The magnetic order is undecided, since the lowest states are too close to rank with confidence. One of them has a net moment of 3.2 μB per formula unit, and the values are for another.", "This is the lowest state found from 68 collinear starts. The list's distances and energies, per magnetic atom, are from rougher runs with fewer k-points, on the structure relaxed from parallel spins. The list leaves out further states, from +2.8 up. The atoms that count as magnetic here are 7/12 of the Sc."]}}